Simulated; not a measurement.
{"formula": "MoO(PO4)", "space_group": "P4/n", "property": "quasiparticle band gap", "method": {"name": "G₀W₀ from r²SCAN, without phonons or spin–orbit coupling, but for the values that name the coupling", "program": "VASP 6.6.1", "known_error": "We have no test on such magnets, and in our tests on 16 magnetic insulators of 3d metals, G₀W₀ from r²SCAN missed the measured gap, mostly an optical one, by 0.35 eV on average and by 1.1 at worst, and was usually too narrow."}, "notes": ["The d orbitals of Mo are filled as in the ground state, but neither r²SCAN nor G₀W₀ has a U.", "The least direct gap is taken within one spin.", "Excitations within a partly filled d shell can absorb light far below this gap.", "VASP gives the quasiparticle levels, in the ground state's magnetic order, and our own scripts extrapolate them in k-points and basis and interpolate them between k-points.", "Coordinates of k are in the reciprocal axes of the conventional cell.", "The remaining notes are on the crystal's structure and ground state.", "r²SCAN+U+rVV10 can choose the wrong magnetic order, or give one to a crystal that really has none.", "A U can give moments to a compound with one d electron that really has none, as it does the metal SrVO₃, and VO₂, whose ions really pair."], "caution": "The crystal's structure or ground state is in some doubt; see the notes after the results.", "structure": {"origin_choice": 2, "cell": {"a": 6.181, "c": 4.162}, "sites": [["Mo", "2c", 0.25, 0.25, 0.3081], ["P", "2a", 0.25, 0.75, 0], ["O", "2c", 0.25, 0.25, 0.7127], ["O", "8g", 0.0578, 0.6863, 0.788]], "relaxed_in": "r²SCAN+U+rVV10 (U = 2.7 eV on Mo)", "starting_structure": "a calculated one from the Materials Project"}, "values": {"band_gap_eV": 2.95, "gap_type": "indirect", "valence_top_at": "Z", "conduction_bottom_at": "M", "least_direct_gap_eV": 3.11, "least_direct_gap_at": "near k = (0.43, 0.06, 0)", "numerical_error_eV": 0.06, "band_gap_with_spin_orbit_eV": 2.91, "band_gap_in_r²SCAN_eV": 1.18, "distance_between_the_two_spins'_valence_tops_eV": 2.59, "distance_between_the_two_spins'_conduction_bottoms_eV": 0.0, "quasiparticle_weight_at_valence_top": 0.76, "quasiparticle_weight_at_conduction_bottom": 0.76}, "ground_state": {"method": "r²SCAN+U+rVV10", "program": "our DFT code", "energy_above_hull_meV_per_atom": 0, "band_gap_eV": 2.05, "magnetic_order": "ferromagnetic", "kind_of_order_is_decided_in_this_method": false}, "notes_on_the_results": {"notes": ["Both edges belong to the majority spin.", "The valence top of the majority spin lies 2.59 eV above the other spin's, and the two spins' conduction bottoms are level. So either spin may have the conduction bottom, whichever is named here.", "By their charge within the atoms' spheres, the states at the top are 59% Mo d and 22% O p, and those at the bottom 57% Mo d and 20% O p. In these runs r²SCAN's own gap is 1.18 eV, and these two states lie 1.22 eV apart in it. The electrons' permittivity ε∞, in the RPA on r²SCAN's orbitals, is 4.1 on the finest mesh, and 4.4 on the one before. The quasiparticles' weights Z are 0.76 at the top and 0.76 at the bottom.", "Convergence: meshes of 4 and 16 k-points, with the screening and the empty bands cut off at 100 eV, put the two edge states 2.89 eV apart. Extrapolating the mesh changes that by 0.00 eV, and extrapolating the basis by +0.06 eV. These steps are numerical, and only their sum is G₀W₀'s gap. The basis's effect was found on a coarse mesh, with cutoffs of up to 350 eV, and carried to these states by a fit on their orbitals. The gap's numerical error is about ±0.06 eV, mostly from the basis.", "With spin–orbit coupling and the spins along c, the gap is 2.91 eV. The shifts are those of like states in self-consistent r²SCAN+U, at the edges' k-points and others near them in energy. That run has a U of 4 eV, starts from the collinear filling of the d orbitals, and tries no other.", "The remaining notes are on the crystal's structure and ground state.", "The magnetic order is undecided, since the lowest states are too close to rank with confidence.", "The gap depends on the order: in r²SCAN+U+rVV10 and on the same k-points, another state, with opposed spins and no net moment, has a gap that is 0.25 eV wider.", "The gap in r²SCAN+U+rVV10 may be too narrow, but a U on Mo or W can also open a gap in a crystal that is really a metal."]}, "run_times": {"this_property": ["Our DFT code, r²SCAN+U+rVV10 single point with band energies (14 atoms, 512 k-points, bands at 1 k-point, spin-polarised): 20 s on 16 vCPUs (AMD EPYC)."]}}